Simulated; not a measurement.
{"formula": "Ba6In5N", "space_group": "R-3c", "property": "electric field gradients and quadrupole couplings", "method": {"name": "r²SCAN", "program": "dft", "known_error": "In our tests on 74 crystals, none a known magnet or with a U, 83 quadrupole couplings lay typically 10% from the measured ones, but small ones can be far off, and in four salts with nearly degenerate d orbitals Fe's Mössbauer splittings were mostly 1.6 to 3 times too large."}, "notes": ["The gradients are for atoms at rest. Vzz is the tensor's principal value of largest size. A coupling is the size of eQVzz/h, for the isotope's tabulated quadrupole moment Q (Stone, IAEA, INDC(NDS)-0833, 2021). A site's number counts its element's sites in the structure's order.", "Spin–orbit coupling is left out, which can move the gradients at and beside In. In our tests it moved some heavy elements' by next to nothing, and Bi's in Bi₂Se₃ by over half.", "The gradients are those of the magnetic state, whose order, uneven filling of the orbitals or slight distortion can give a site a gradient or an asymmetry that the structure's symmetry forbids. Where it makes a site's atoms differ, the largest is given. An NQR line leaves out the hyperfine field of that order, which would split it."], "caution": "Some of these results are doubtful; see the notes after them.", "values": {"sites": {"Ba": {"Vzz_1e21_V_per_m2": -7.12, "asymmetry": 0.56, "isotope": "137Ba", "quadrupole_coupling_size_MHz": 40.6, "highest_NQR_line_MHz": 21.4}, "In1": {"Vzz_1e21_V_per_m2": -5.68, "asymmetry": 0.0, "Vzz_axis": "along c", "isotope": "115In", "quadrupole_coupling_size_MHz": 106, "highest_NQR_line_MHz": 17.7}, "In2": {"Vzz_1e21_V_per_m2": 3.08, "asymmetry": 0.3, "Vzz_axis": "at 76° to its shortest bond (to In)", "isotope": "115In", "quadrupole_coupling_size_MHz": 57.6, "highest_NQR_line_MHz": 9.53}, "N": {"Vzz_1e21_V_per_m2": 0.87, "asymmetry": 0.0, "isotope": "14N", "quadrupole_coupling_size_MHz": 0.432, "highest_NQR_line_MHz": 0.324}}}, "structure": {"cell": {"a": 8.281, "c": 44.312}, "sites": [["Ba", "36f", 0.0182, 0.45, 0.2017], ["In", "12c", 0, 0, 0.1934], ["In", "18e", 0.7867, 0, 0.25], ["N", "6b", 0, 0, 0]], "relaxed_in": "r²SCAN", "starting_structure": "a measured one from the Crystallography Open Database"}, "ground_state": {"method": "r²SCAN", "program": "dft", "energy_above_hull_meV_per_atom": 0, "magnetic_order": "antiferromagnetic"}, "notes_on_the_results": {"notes": ["By Löwdin's projections, In1's p orbital along the axis of Vzz holds 0.77 electrons, and the two across it 0.71 each on average; In2's p orbital along the axis of Vzz holds 0.70 electrons, and the two across it 0.75 each on average. These counts move charge from anions to cations, so they compare only between sites with like neighbours, and to about 0.03 electron. In our tests an imbalance of under 0.2 electron followed the gradient poorly.", "At Ba and N, a coarser mesh of k-points may change the gradient by up to a quarter, or by 0.04 × 10²¹ V/m² where it is small.", "The remaining notes are on the crystal's structure and ground state.", "Each spin is spread over several atoms or lies between them. The spin density's absolute value adds up to 1.62 μB per formula unit, and the moments within atomic spheres, without their signs, to 0.29. The state that counts as parallel spins has a net moment of 1.21 μB per formula unit. DFT often gives a metal weak moments that the real one lacks, so this one's may not be real."]}, "run_times": {"this_property": ["r²SCAN single point with electric field gradients, 2 runs (24 atoms, spin-polarised): 4.4 min (256 k-points) and 6.8 min (108 k-points) on 16 vCPUs (Intel Xeon).", "r²SCAN single point with electric field gradients (24 atoms, 256 k-points, spin-polarised): 6.6 min on 32 vCPUs (Intel Xeon).", "r²SCAN single point with electric field gradients (24 atoms, 108 k-points, spin-polarised): 12 min on 4 vCPUs (Intel Xeon).", "r²SCAN single point (24 atoms, 108 k-points, spin-polarised): 19 min on 4 vCPUs (Intel Xeon).", "r²SCAN single point (24 atoms, 108 k-points, spin-polarised): 16 min on 16 vCPUs (Intel Xeon).", "Together these used 13 vCPU-hours."]}}